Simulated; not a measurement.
{"formula": "Si2H6Se", "space_group": "P4_32_12", "property": "spin–orbit splittings at the band edges", "method": {"name": "r²SCAN with spin–orbit coupling", "program": "dft", "known_error": "In our tests on 11 semiconductors with no atom heavier than tellurium, r²SCAN's split-off energies were typically 5% under the measured ones (in Carrier and Wei, arXiv:cond-mat/0403409), while its gaps are usually too narrow, and its spin splittings have had only one test against measurement (Sakano et al., arXiv:1205.3005)."}, "notes": ["The bands, and so the gap, were made self-consistent with spin–orbit coupling, with no atom moved.", "The remaining notes are on the crystal's structure and ground state.", "In a crystal of molecules, the gap in r²SCAN+rVV10 was typically 35 to 45% narrower than by G₀W₀ in our tests."], "values": {"r²SCAN_gap_without_the_coupling_eV": 4.24, "r²SCAN_gap_with_the_coupling_eV": 4.23, "valence_top_at": "Γ", "conduction_bottom_at": "Γ", "valence_spin_splitting_meV": 0, "valence_spin_splitting_coefficient_α_eV_Å": 0.06, "conduction_spin_splitting_meV": 0, "conduction_spin_splitting_coefficient_α_eV_Å": "under 0.05"}, "structure": {"cell": {"a": 8.152, "c": 15.261}, "sites": [["Si", "8b", 0.0972, 0.2642, 0.1469], ["Si", "8b", 0.1607, 0.2751, 0.6607], ["H", "8b", 0.0305, 0.393, 0.6861], ["H", "8b", 0.0592, 0.756, 0.695], ["H", "8b", 0.1032, 0.1569, 0.8853], ["H", "8b", 0.0935, 0.1058, 0.662], ["H", "8b", 0.0843, 0.3847, 0.0747], ["H", "8b", 0.1827, 0.7319, 0.3245], ["Se", "8b", 0.1268, 0.7879, 0.9913]], "relaxed_in": "r²SCAN+rVV10", "starting_structure": "a calculated one from the Materials Project"}, "ground_state": {"method": "r²SCAN+rVV10", "program": "dft", "energy_above_hull_meV_per_atom": 0, "magnetic_order": "none"}, "notes_on_the_results": {"notes": ["Without the coupling, neither edge is a threefold level that lies clear of the other bands, so no split-off energy is given.", "Spins at the valence edge: the band's two branches lie within 1 meV of each other. Near Γ they part by 2αk, with a linear coefficient α of 0.06 eV Å across [0 0 1] and under 0.05 along it. The spins point towards the point or away from it, in a radial pattern, one way where k lies along [0 0 1] and the other way where it lies across that. Their component along any one axis makes up at most 43% of their squared length, with each direction of k weighted by its splitting squared. Rashba's pattern makes up 0% of the spins' squared length, with the same weights.", "Spins at the conduction edge: the band's two branches lie within 1 meV of each other. Near Γ they have no splitting that is linear in k, or one with a coefficient under 0.05 eV Å. The fit gives about 0.037, which is too small to be resolved here."]}, "run_times": {"this_property": ["r²SCAN single point (72 atoms, 8 k-points): 20 s on 4 vCPUs (AMD EPYC).", "r²SCAN single point (72 atoms, 75 k-points): 68 s on 16 vCPUs (Intel Xeon).", "r²SCAN single point with band energies, 2 runs (72 atoms, 8 k-points): 18 s (bands at 5 k-points) and 57 s (bands at 46 k-points) on 16 vCPUs (Intel Xeon).", "r²SCAN+SOC single point with band energies (72 atoms, 8 k-points, with a search for the band edges over many further k-points): 3.4 min on 16 vCPUs (Intel Xeon).", "Together these used 94 vCPU-minutes."]}}